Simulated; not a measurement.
{"formula": "CoV3O8", "space_group": "P1", "property": "lattice thermal conductivity", "of": {"temperature_K": 600}, "method": {"name": "the phonons' Boltzmann equation with three-phonon, four-phonon and isotope scattering but none by spins, and wave-like tunnelling between branches, on forces from r²SCAN+U", "program": "The DFT code, phono3py 4.13 and FourPhonon 1.3, with our own scripts for the force constants", "known_error": "In our tests near 300 K, some in PBEsol, crystals that were too anharmonic for this method or had imaginary modes came out at 0.3 to 4 times the measured value."}, "notes": ["The crystal is taken as perfectly ordered, and any mixing of its elements on one kind of site, as in a solid solution, would usually lower the conductivity, and greatly if their masses differ widely.", "The forces are those of the antiferromagnetic state that was calculated, at 0 K. Heat that the spins carry is left out, and so is their scattering of phonons. That scattering would lower the lattice's part, above all where the spins are disordered. In our test at 300 K, MnF₂, MnO and MnTe, and NiO and Fe₂O₃ with a U, came out at 0.7 to 1.4 times their measured conductivities, but Cr₂O₃ at 3.4 times.", "An element's sites are numbered in the order in which the structure lists them.", "Wavevectors q are in the reciprocal axes of the conventional cell.", "The remaining notes are on the crystal's structure and ground state.", "In our tests on oxides, the gap in r²SCAN with a U missed measured ones by 0.5 eV on average, and was about as often too wide as too narrow.", "r²SCAN+U can choose the wrong magnetic order, or give one to a crystal that really has none."], "caution": "Some of these results are doubtful; see the notes after them.", "structure": {"cell": {"a": 3.757, "b": 6.307, "c": 6.371, "alpha": 74.24, "beta": 89.78, "gamma": 72.69}, "sites": [["Co", "1a", 0, 0, 0], ["V", "1a", 0.5871, 0.8141, 0.4063], ["V", "1a", 0.758, 0.5978, 0.9864], ["V", "1a", 0.8881, 0.2036, 0.4175], ["O", "1a", 0.0499, 0.8903, 0.3586], ["O", "1a", 0.1782, 0.637, 0.9847], ["O", "1a", 0.4246, 0.1398, 0.3834], ["O", "1a", 0.5539, 0.8862, 0.0691], ["O", "1a", 0.6508, 0.6901, 0.6861], ["O", "1a", 0.7462, 0.5062, 0.338], ["O", "1a", 0.852, 0.3072, 0.0513], ["O", "1a", 0.9254, 0.1335, 0.6815]], "relaxed_in": "r²SCAN+U (U = 2.3 eV on Co and 1 eV on V)", "starting_structure": "a calculated one from the Alexandria database"}, "values": {"conductivity_W_per_m_K": null}, "ground_state": {"method": "r²SCAN+U", "program": "dft", "energy_above_hull_meV_per_atom": 47, "magnetic_order": "antiferromagnetic"}, "notes_on_the_results": {"notes": ["The conductivity isn't settled, since at 600 K the calculated widths of its phonons are on average 8.4% of their frequencies, and we trust this perturbation theory only up to 8%. The fitted force constants give no imaginary phonon.", "The solution itself came to 2.42 W/(m K), as a mean over directions. That and the figures below may be far off, and count as no values. In our tests, crystals that were too anharmonic mostly came out at 0.4 to 0.9 times their measured conductivities, but CuI at 4 times. The force constants were fitted to the forces in 142 randomly displaced supercells, with Born charges found by perturbation theory with PBEsol+U, on the crystal as relaxed in that, with a U of 3.32 eV on Co and 2.4 eV on V.", "By direction, the solution came to 2.78 W/(m K) along a, 2.21 along b and 2.23 along c, and its principal values are 2.13, 2.34 and 2.79. The lowest lies 34° from b.", "The heat capacity is 3.28 MJ/(m³ K). In displacements as large as classical thermal motion's, the cubic forces are 22% of the harmonic ones. The strongest bonds set that figure, which says little of a loosely held atom. Over all the modes, most of which carry little heat, the phonons' widths are on average 8.4% of their frequencies. Four-phonon collisions make 13% of the scattering of those that carry the heat.", "Half of the heat is carried by phonons below 67 cm⁻¹, and nine tenths below 296, in a spectrum that reaches 1021. Half is carried by free paths of over 11 nm, in modes that hold 0.44% of the heat capacity. Half is carried by phonons that are faster than 3.5 km/s, and half by those that live longer than 2.6 ps. These medians follow whichever modes still carry the heat, so more scattering can raise them.", "By frequency, in steps of 100 cm⁻¹ from zero, the shares of the heat are 71, 15, 4, 3, 2 and 2%, with 4% above 600. By branch, counted from the lowest at each wavevector, the first 6 carry 35, 25, 19, 3, 2 and 1%, and the other 30 together 16%.", "These are the 8 modes with the largest shares of the heat on this mesh of 637 wavevectors, each with its number of equivalent wavevectors, its frequency, speed and lifetime, and their joint share: branch 1 at q = (0, 0, 1/7), ×2, 26 cm⁻¹, 3.3 km/s, 35 ps, 4.3%; branch 1 at q = (1/13, 0, 0), ×2, 23 cm⁻¹, 3.7 km/s, 29 ps, 4.1%; branch 2 at q = (0, 0, 1/7), ×2, 28 cm⁻¹, 3.5 km/s, 26 ps, 3.5%; branch 2 at q = (1/13, 0, 0), ×2, 27 cm⁻¹, 3.6 km/s, 24 ps, 3.1%; branch 3 at q = (0, 1/7, 0), ×2, 62 cm⁻¹, 7.3 km/s, 4.2 ps, 2.5%; branch 1 at q = (0, 1/7, 0), ×2, 28 cm⁻¹, 3.4 km/s, 19 ps, 2.5%; branch 1 at q = (1/13, 0, −1/7), ×2, 37 cm⁻¹, 3.7 km/s, 14 ps, 1.9%; branch 3 at q = (1/13, 1/7, 0), ×2, 66 cm⁻¹, 6.9 km/s, 3.3 ps, 1.8%. The modes nearest Γ also stand for the longer waves that the mesh misses, so their shares, and those of the lowest frequencies, depend on the mesh.", "It would be 11% higher without four-phonon scattering, the same with one isotope of each element, and the same by relaxation times, which treat every collision as resisting the flow. Tunnelling between modes gives 37% of it, or 0.89 W/(m K), which is left out of the shares of the heat above. Our own correction for the longest sound waves, which phono3py's mesh samples poorly, gives 11% of the conductivity. In grains of 100 nm, whose walls scatter every phonon, it is 2.13 W/(m K), or 88% as much. That includes 0.89 W/(m K) of tunnelling, which was calculated again with the walls' scattering added to the modes' widths. Of the heat in those grains, tunnelling aside, half is carried below 77 cm⁻¹ and nine tenths below 346, and the lowest three branches carry 73%. With tunnelling, the conductivity within such a grain is 2.47 W/(m K) along a, 1.99 along b and 1.92 along c. Tunnelling isn't calculated again for the mean values without four-phonon scattering and with one isotope of each element, but is held at 0.89 W/(m K).", "By the fitted force constants, the lowest optical mode at Γ is 115 cm⁻¹, moving the atoms mostly along a, with 72% of its kinetic energy on V (61% on V3 and 10% on V2), 15% on Co and 13% on O; and the lowest mode of the waves that double the cell, at q = (0, 0, 1/2), is 67 cm⁻¹, moving the atoms mostly along a, with 54% of its kinetic energy on V (30% on V3 and 14% on V1), 32% on O and 15% on Co. A mode can be low because its atoms are heavy, so these shares needn't show which atom is held most loosely.", "At 600 K its phonons are strongly damped. Heat then also shifts their frequencies, which is left out, and can change the value by a third or more.", "A separate calculation of its harmonic spectrum, by frozen waves, found no imaginary mode at its own wavevectors.", "The remaining notes are on the crystal's structure and ground state.", "The crystal's relaxation began in space group Cm with 12 atoms in the primitive cell, and didn't keep that symmetry.", "The crystal lies 47 meV per atom above another structure of this formula, one from the Materials Project in space group Iba2."]}, "run_times": {"this_property": ["Drawing of randomly displaced supercells: 4 s on 4 vCPUs (AMD EPYC).", "r²SCAN+U single point, 146 runs (spin-polarised): from 37 s (72 atoms, 2×2×2 k-mesh) to 5.0 min (120 atoms, 2×2×2 k-mesh) on 16 vCPUs, summing to 5.3 h.", "PBEsol+U single point, 4 runs (24 atoms, spin-polarised): from 20 s (18 k-points, light settings) to 50 s (36 k-points) on 4 vCPUs (Intel Xeon), summing to 2.1 min.", "PBEsol+U single point (24 atoms, 144 k-points, spin-polarised): 87 s on 16 vCPUs (Intel Xeon).", "PBEsol+U search for the lowest filling of the orbitals, 2 runs (24 atoms, 12 k-points, spin-polarised, light settings): 25 to 81 s each on 4 vCPUs (Intel Xeon).", "PBEsol+U relaxation (24 atoms, 36 k-points, spin-polarised, 8 steps): 30 s on 16 vCPUs (Intel Xeon).", "PBEsol+U single point with band energies, 3 runs (24 atoms, 144 k-points, spin-polarised): from 43 s (bands at 15 k-points) to 2.0 min (bands at 180 k-points) on 16 vCPUs (Intel Xeon), summing to 3.6 min.", "PBEsol+U DFPT permittivity and Born charges with their ground state (24 atoms, 100 k-points, further k-points of its own for the field's response, spin-polarised): 3.5 min on 16 vCPUs (Intel Xeon).", "phono3py and FourPhonon, phonon Boltzmann transport with three-phonon scattering and randomly sampled four-phonon processes, after a fit of force constants to given forces (12 atoms, 637 three-phonon q-points): 23 min on 16 vCPUs (AMD EPYC).", "Together these used 94 vCPU-hours."]}}